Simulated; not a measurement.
{"formula": "Li5MnCl8", "space_group": "Cmmm", "property": "electric field gradients and quadrupole couplings", "method": {"name": "r²SCAN+U (U = 1.7 eV on Mn)", "program": "dft", "known_error": "In our tests on 74 crystals, none a known magnet or with a U, 83 quadrupole couplings lay typically 10% from the measured ones, but small ones can be far off, and in four salts with nearly degenerate d orbitals Fe's Mössbauer splittings were mostly 1.6 to 3 times too large."}, "notes": ["The gradients are for atoms at rest. Vzz is the tensor's principal value of largest size. A coupling is the size of eQVzz/h, for the isotope's tabulated quadrupole moment Q (Stone, IAEA, INDC(NDS)-0833, 2021). A site's number counts its element's sites in the structure's order.", "The gradients are those of the magnetic state, whose order, uneven filling of the orbitals or slight distortion can give a site a gradient or an asymmetry that the structure's symmetry forbids. Where it makes a site's atoms differ, the largest is given. An NQR line leaves out the hyperfine field of that order, which would split it.", "The remaining notes are on the crystal's structure and ground state.", "In our tests on five chlorides and bromides, the gap in r²SCAN with a U was up to 1.5 eV too narrow.", "r²SCAN+U can choose the wrong magnetic order, or give one to a crystal that really has none."], "caution": "The crystal's structure or ground state is in some doubt; see the notes after the results.", "values": {"sites": {"Li1": {"Vzz_1e21_V_per_m2": 0.023, "asymmetry": 0.33, "isotope": "7Li", "quadrupole_coupling_size_MHz": 0.022, "highest_NQR_line_MHz": 0.011}, "Li2": {"Vzz_1e21_V_per_m2": 0.071, "asymmetry": 0.05, "isotope": "7Li", "quadrupole_coupling_size_MHz": 0.069, "highest_NQR_line_MHz": 0.034}, "Mn": {"Vzz_1e21_V_per_m2": -3.89, "asymmetry": 0.02, "isotope": "55Mn", "quadrupole_coupling_size_MHz": 31.0, "highest_NQR_line_MHz": 9.3}, "Cl1": {"Vzz_1e21_V_per_m2": -1.95, "asymmetry": 0.23, "Vzz_axis": "along b (towards a neighbouring Li)", "isotope": "35Cl", "quadrupole_coupling_size_MHz": 3.86, "highest_NQR_line_MHz": 1.95}, "Cl2": {"Vzz_1e21_V_per_m2": 2.01, "asymmetry": 0.05, "Vzz_axis": "along b (towards a neighbouring Mn)", "isotope": "35Cl", "quadrupole_coupling_size_MHz": 3.98, "highest_NQR_line_MHz": 1.99}, "Cl3": {"Vzz_1e21_V_per_m2": 13.8, "asymmetry": 0.29, "Vzz_axis": "towards a neighbouring Mn", "isotope": "35Cl", "quadrupole_coupling_size_MHz": 27.2, "highest_NQR_line_MHz": 13.8}}}, "structure": {"cell": {"a": 7.12, "b": 10.662, "c": 7.11}, "sites": [["Li", "2a", 0, 0, 0], ["Li", "8m", 0.25, 0.25, 0.2429], ["Mn", "2d", 0, 0, 0.5], ["Cl", "4i", 0, 0.243, 0], ["Cl", "4j", 0, 0.242, 0.5], ["Cl", "8o", 0.231, 0, 0.2685]], "relaxed_in": "r²SCAN+U (U = 1.7 eV on Mn)", "starting_structure": "a calculated one, made by putting other elements into a structure from the Materials Project or the Crystallography Open Database and relaxing it with the learned potential PET-OMat"}, "ground_state": {"method": "r²SCAN+U", "program": "dft", "energy_above_hull_meV_per_atom": 4, "magnetic_order": "antiferromagnetic"}, "notes_on_the_results": {"notes": ["By Löwdin's projections, Cl1's p orbital along the axis of Vzz holds 1.94 electrons, and the two across it 1.92 each on average; Cl2's p orbital along the axis of Vzz holds 1.88 electrons, and the two across it 1.92 each on average; Cl3's p orbital along the axis of Vzz holds 1.69 electrons, and the two across it 1.93 each on average. These counts move charge from anions to cations, so they compare only between sites with like neighbours, and to about 0.03 electron. In our tests such counts followed large changes of a gradient, but not always those of about 10%.", "The remaining notes are on the crystal's structure and ground state.", "The electrons with a U may settle in several states, and this is the lowest that a search found in this cell."]}, "run_times": {"this_property": ["r²SCAN+U single point with electric field gradients (28 atoms, 96 k-points, spin-polarised): 20 s on 16 vCPUs (Intel Xeon).", "r²SCAN+U single point (28 atoms, 96 k-points, spin-polarised): 35 s on 16 vCPUs (Intel Xeon).", "Together these used 15 vCPU-minutes."]}}